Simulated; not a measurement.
{"property": "capture of carriers at a defect's level", "host": "β-Ga₂O₃", "formula": "Ga2O3", "space_group": "C2/m", "defect": "Al on a site of Ga next to a vacancy of Ga", "symbol": "Al_Ga–v_Ga", "level": "(-1/-2)", "lies_on": "site 1 of Ga's 2 kinds (4 O at a mean 1.84 Å in the crystal) and site 1 of Ga's 2 kinds (4 O at a mean 1.84 Å in the crystal)", "method": "Every value is calculated by DFT, and not measured, in our plane-wave PAW DFT code. Each is under its method's name: the screened hybrid HSE06; DD-r²SCAN, which is r²SCAN with a share of 1/ε∞ = 0.265 of unscreened exact exchange; the middle-range hybrid HISS; or plain r²SCAN, whose gap is too narrow. The cell has 170 sites, on r²SCAN's lattice, with one mean-value k-point and smooth cutoffs centred on 510 eV (HSE06 and HISS) and 540 eV (DD-r²SCAN and r²SCAN). Each charge's start came from a search of many sites, shapes and spins in r²SCAN and HSE06, on an earlier build, or from further HSE06 relaxations that bettered it. HSE06 relaxed those starts. To find two states that a downhill path joins, one charge's structure is then given the other charge and relaxed. Each method relaxed both states at those spins, and followed each along the line through the minima, with closed shells kept unpolarised. Lower electronic states were searched for at both minima's structures, and not at the other points. The points take a looser SCF tolerance than the default, which moved a test's energy by under 0.2 meV. Where the carrier leaves its orbital on the defect, the difference of the two curves is extended as a straight line. Levels have Kumagai and Oba's correction (Phys. Rev. B 89, 195205), and count from that method's own band edges. The ions beyond the cell are added, as a second vibration that a point charge displaces, to the relaxation energies, Huang–Rhys factors, light, barriers and cross-sections. Cross-sections follow Alkauskas, Yan and Van de Walle (Phys. Rev. B 90, 075202), on each method's anharmonic curves. All take HSE06's electron–phonon coupling with the bands within 26 meV of the edge, uncorrected for the cell's charge, and a point charge's Sommerfeld factor at HSE06's harmonic mean mass. That analysis is by our own code. There is no spin–orbit coupling, dispersion term, vibrational entropy or narrowing of the gap by vibrations.", "lab_check": {"result": "This kind missed most of the marks that were set before it was compared with measurements. Only its levels passed. The figures are HSE06's, mostly for Si, Ge and GaN, and no gate oxide or silicon nitride was checked.", "levels": "Passed in HSE06 and DD-r²SCAN, and missed in the other two. 55 of 57 were found, and missed by 0.13 eV on average (10% of the gap), and by up to 0.67. DD-r²SCAN's missed by 0.13, HISS's by 0.18 and r²SCAN's by 0.28. Differences within a host missed by 0.14 eV, which is 90% of their mean size, though those over 0.2 eV had the right sign in 93% of pairs. The only three in oxides (Ga₂O₃ and ZnO) were all about 0.4 eV too shallow (34 to 71% of their depth). HSE06's gaps of GaN and AlN are 8% too narrow, and the other hybrids' 5 to 16% too wide. Oxides' gaps may be further off.", "relaxation_energies": "Missed. 20 were too large by 0.17 eV on average (53% of the measured mean), as an offset and not a factor, and the other hybrids' were larger still. In GaN about 0.07 eV of that comes from how the measured ones are defined. Changes within a host were good to 28%, and those over 0.1 eV had the right sign in 96% of pairs. Ten phonon energies were 37% too low, largely as they leave out the ions beyond the cell.", "light": "Missed. All 16 energies were too low, by 0.45 eV on average (17%; DD-r²SCAN's missed by 12% and HISS's by 11%) and by up to 1.3 in ZnO, though changes over 0.2 eV within a host all had the right sign. Ten widths in GaN were within 11% on average, but their order was unreliable.", "cross_sections": "Missed badly. 30 of 44 got a value. The 16 that release under three times their relaxation energy were off by a median factor of 10, and by up to 10⁵. The other 14 were off by a median factor of about 6,000, and by up to 10¹⁰ or more, nearly all too low, as were all 7 at attractive centres.", "barriers": "Missed. The cross-sections' own had a value for only 11, which missed by 0.02 eV on average, or as much as their size. Of the 16 classical barriers on the curves, 8 were under 0.1 eV, and the rest were 0.12 to 2.3 eV. So a high barrier or a small cross-section here doesn't show that the real capture is slow."}, "known_error": "A random sample, of 69 levels of 25 defects, was repeated in HSE06 in a cell about twice as large, at one k-point. In gaps over 2 eV the levels moved by 0.3% of the gap on average, the relaxation energies by 1.5% of their mean and the barriers by 5% of theirs. In narrower gaps those were 1.3%, 7% and 27%, the last mostly in a few cases. Cross-sections typically moved under twofold, but at worst by over 10⁵ (in Ge). By the later, fuller set of those repeats, about one in nine distances between the minima, and one in seven Huang–Rhys factors, moved by 10% or more. Searching 26 crossings in all coordinates changed their barriers by about 20% of their mean, and lowered 5 by over 0.1 eV. In a small cell, VASP's HSE06 repeated 172 sums of the two relaxation energies to 0.3% of their mean in the wider gaps, and to 0.5% in the narrower. In one more it ended in another electronic state, and was 55% higher. A barrier that rests on an extended curve is rough. Searching 61 defects again, with three times the random moves, found a lower state at 7 of their 183 stable charges (4%).", "definitions": "Q is the mass-weighted distance along the straight line from the higher charge's minimum (x = 0) to the lower's (x = 1). A charge's relaxation energy is its energy at the other's structure above its own minimum. Its phonon energy is from the cell's curvature along Q about that minimum, and its Huang–Rhys factor counts the phonons in its relaxation. A barrier on the curves is the least classical energy at which the two states meet, with the carrier at its band's edge. Tunnelling or a crossing off the line can make a real activation energy far lower, and a repulsive centre's field adds to it. Marcus's is (released − λ)²/4λ, for the mean relaxation energy λ, where the two are within twofold. A capture is inverted if it releases more than the final charge's relaxation energy. Light's energies are vertical ones, between the level and that band's edge. They're given where they lie in the gap and both charges keep the carrier on the defect, and don't show that it glows. A width is at half height, for a Gaussian. It takes one vibration along the line for all those in the cell, and so is narrower than they would give wherever soft and stiff ones both take part. A cross-section is for direct capture by many phonons alone, into one final structure, and is the coefficient over √(3kT/m), with the density-of-states mass. It leaves out capture through excited or hydrogen-like states, other vibrations, Auger capture and light, so a real one can be far larger. The carrier is taken to be in its band, though many oxides trap holes by themselves. A host's atom between the sites, with an empty site beside it, has sometimes just swung aside by about 1 Å, with its bonds whole. A small v is a vacancy.", "notes_with_values_in_HSE06_unless_they_name_another_method": ["In this host HSE06 traps a hole with no defect, about 0.24 eV from its band's edge. So a defect binds one only by as much as its level is deeper than that.", "Some of these results are doubtful; see the notes after them."], "band_gap_eV": {"HSE06": 4.21, "DD-r²SCAN": 5.54, "HISS": 5.39, "r²SCAN": 3.02}, "level_above_valence_band_eV": {"HSE06": 1.54, "DD-r²SCAN": 2.34, "HISS": 2.17, "r²SCAN": 0.81}, "distance_between_the_minima_u½Å": {"HSE06": 2.42, "DD-r²SCAN": 2.51, "HISS": 2.57, "r²SCAN": 2.03}, "longest_move_of_an_atom_Å": {"HSE06": 0.14, "DD-r²SCAN": 0.15, "HISS": 0.15, "r²SCAN": 0.12}, "part_of_each_relaxation_energy_from_ions_beyond_the_cell_eV": 0.3, "states": [{"charge": -1, "net_spin_μB": 2, "structure_in_HSE06": "One Ga lies between the sites, with 6 O at 1.91 to 2.06 Å. One Al lies between the sites, with 6 O at 1.82 to 2.08 Å. A 4-fold site of Ga is empty, 1.88 Å from the Ga and 1.97 Å from the Al. A 4-fold site of Ga is empty, 4.54 Å from the Ga and 1.66 Å from the Al. A 4-fold site of Ga is empty, 1.73 Å from the Ga and 4.63 Å from the Al. Those two atoms are 3.12 Å apart.", "relaxation_is_a_rough_one_from_an_extended_curve_in": "r²SCAN", "relaxation_energy_eV": {"HSE06": 1.09, "DD-r²SCAN": 1.35, "HISS": 1.43, "r²SCAN": 0.62}, "phonon_energy_meV": {"HSE06": 36, "DD-r²SCAN": 37, "HISS": 37, "r²SCAN": 30}, "Huang_Rhys_factor": {"HSE06": 26.0, "DD-r²SCAN": 32.0, "HISS": 34.0, "r²SCAN": 14.0}}, {"charge": -2, "net_spin_μB": 1, "structure_in_HSE06": "One Ga lies between the sites, with 6 O at 1.92 to 2.05 Å. One Al lies between the sites, with 6 O at 1.82 to 2.10 Å. A 4-fold site of Ga is empty, 1.87 Å from the Ga and 1.98 Å from the Al. A 4-fold site of Ga is empty, 4.53 Å from the Ga and 1.64 Å from the Al. A 4-fold site of Ga is empty, 1.74 Å from the Ga and 4.65 Å from the Al. Those two atoms are 3.14 Å apart.", "relaxation_energy_eV": {"HSE06": 1.35, "DD-r²SCAN": 1.47, "HISS": 1.53, "r²SCAN": 0.94}, "phonon_energy_meV": {"HSE06": 41, "DD-r²SCAN": 41, "HISS": 41, "r²SCAN": 41}, "Huang_Rhys_factor": {"HSE06": 30.0, "DD-r²SCAN": 32.0, "HISS": 33.0, "r²SCAN": 20.0}}], "electron_capture": {"reaction": "Al_Ga–v_Ga(-1) + e⁻ → Al_Ga–v_Ga(-2)", "centre": "repulsive", "energy_released_eV": {"HSE06": 2.67, "DD-r²SCAN": 3.2, "HISS": 3.22, "r²SCAN": 2.21}, "barrier_rests_on_an_extended_curve_in": "HSE06, DD-r²SCAN, HISS and r²SCAN", "Marcus's_barrier_eV": {"HSE06": 0.43, "DD-r²SCAN": 0.57, "HISS": 0.51, "r²SCAN": 0.66}, "emitted_light_eV": {"HSE06": 1.32, "DD-r²SCAN": 1.73, "HISS": 1.69, "r²SCAN": 1.27}, "its_width_at_0_K_eV": {"HSE06": 0.6, "DD-r²SCAN": 0.61, "HISS": 0.62, "r²SCAN": 0.48}, "absorbed_light_that_frees_the_carrier_eV": {"HSE06": 3.75, "DD-r²SCAN": 4.55, "HISS": 4.65}, "direct_multiphonon_cross_section_at_300_K_cm²": {"HSE06": 2.1e-20, "DD-r²SCAN": 2.4e-22, "HISS": 5.6e-22, "r²SCAN": 1e-21}, "its_range_among_the_hybrids_in_decades": 1.9, "in_HSE06": {"coupling_eV_per_u½Å": 0.048, "coupling_taken_at": "Al_Ga–v_Ga(-1)", "Sommerfeld_factor_at_300_K": 0.029, "coefficient_at_300_K_cm³_per_s": 4.8e-13, "cross_section_cm²": {"150 K": 1.1e-21, "450 K": 1.7e-19}, "its_activation_energy_near_300_K_eV": 0.13}}, "hole_capture": {"reaction": "Al_Ga–v_Ga(-2) + h⁺ → Al_Ga–v_Ga(-1)", "centre": "attractive", "energy_released_eV": {"HSE06": 1.54, "DD-r²SCAN": 2.34, "HISS": 2.17, "r²SCAN": 0.81}, "barrier_rests_on_an_extended_curve_in": "HSE06, DD-r²SCAN, HISS and r²SCAN", "barrier_on_the_curves_eV": {"HSE06": 0.04, "r²SCAN": 0.02}, "Marcus's_barrier_eV": {"HSE06": 0.02, "DD-r²SCAN": 0.16, "HISS": 0.08, "r²SCAN": 0.0}, "emitted_light_eV": {"HSE06": 0.45, "DD-r²SCAN": 0.99, "HISS": 0.74}, "its_width_at_0_K_eV": {"DD-r²SCAN": 0.56, "HISS": 0.59}, "absorbed_light_that_frees_the_carrier_eV": {"HSE06": 2.89, "DD-r²SCAN": 3.81, "HISS": 3.7, "r²SCAN": 1.75}, "doubts_on_the_cross_section": "A value over 1.1e-14 cm² passes what s-wave scattering allows at 300 K, so it only shows that the capture is very fast.", "direct_multiphonon_cross_section_at_300_K_cm²": {"HSE06": 1.1e-13, "DD-r²SCAN": 1.4e-15, "HISS": 1.7e-14, "r²SCAN": 1.6e-13}, "its_range_among_the_hybrids_in_decades": 1.9, "in_HSE06": {"coupling_eV_per_u½Å": 0.014, "coupling_taken_at": "Al_Ga–v_Ga(-1)", "Sommerfeld_factor_at_300_K": 56.0, "coefficient_at_300_K_cm³_per_s": 6.3e-07, "cross_section_cm²": {"150 K": 1.8e-13, "450 K": 8e-14}, "its_activation_energy_near_300_K_eV": -0.02}}, "agreement_between_methods": {"the_level_lies": {"in the gap's lower half": "HSE06, DD-r²SCAN, HISS and r²SCAN"}, "the_lower_barrier_on_the_curves_is": {"the hole's": "HSE06, DD-r²SCAN, HISS and r²SCAN"}, "the_electron's_capture_is": {"inverted": "HSE06, DD-r²SCAN, HISS and r²SCAN"}, "the_hole's_capture_is": {"inverted": "HSE06, DD-r²SCAN, HISS and r²SCAN"}, "range_of_λ_among_the_hybrids_as_percent_of_its_mean": 19}, "atoms_in_HSE06": {"orbital_that_takes_the_carrier": "By Löwdin's projections at x = 0.5 and one k-point, which can make like atoms differ, it has 72% on O12 (mostly p), 5% on O14 (mostly p) and 5% on O13 (mostly p), and 3% on the half of the atoms that is furthest from the defect.", "bonds_and_near_distances_that_change_most_Å_from_-1_to_-2": ["O12–Ga4 2.076 → 1.929", "O12–Ga3 2.060 → 1.921", "O12–Ga2 2.006 → 1.878", "Ga2–O15 1.924 → 2.005", "O16–Ga4 1.914 → 1.989", "Ga5–O13 2.082 → 2.014", "O4–O12 3.140 → 3.183", "O12–O5 3.148 → 3.188", "O4–O5 2.867 → 2.904"], "shortest_distances_between_a_vacancy's_neighbours_Å": ["O–O 2.67 → 2.67 (3.04 in the perfect crystal)", "O–O 2.76 → 2.77 (2.95 in the perfect crystal)", "O–O 2.76 → 2.78 (2.95 in the perfect crystal)", "O–O 2.80 → 2.81 (2.95 in the perfect crystal)", "O–O 2.81 → 2.81 (2.95 in the perfect crystal)", "O–O 2.87 → 2.90 (3.04 in the perfect crystal)"], "columns": "atom | place at x = 0, in Å from the defect's middle | move to x = 1, in Å | moments at x = 0 and 1, in μB | Bader charges likewise", "nearest_atoms": ["Al1 | 0.19 0.01 -1.59 | 0.01 0.00 -0.02 | 0.00 0.00 | 2.58 2.58", "Ga1 | -0.55 -0.01 1.44 | 0.00 0.00 0.00 | 0.00 0.00 | 2.05 2.05", "O1 | -0.22 -1.33 -0.06 | 0.00 -0.01 0.00 | 0.00 0.00 | -1.41 -1.41", "O2 | -0.22 1.34 -0.06 | 0.00 0.00 0.00 | 0.00 0.00 | -1.41 -1.41", "O3 | 1.88 0.00 -0.91 | -0.01 -0.01 0.01 | 0.01 0.00 | -1.46 -1.46", "O4 | 0.44 -1.43 -2.78 | -0.02 -0.02 0.02 | 0.01 0.00 | -1.43 -1.44", "O5 | 0.44 1.44 -2.78 | -0.02 0.01 0.01 | 0.01 0.00 | -1.43 -1.44", "O6 | -0.93 1.44 2.63 | 0.01 0.00 0.00 | 0.01 0.01 | -1.34 -1.34", "O7 | -0.92 -1.47 2.64 | 0.00 0.00 -0.01 | 0.01 0.01 | -1.34 -1.34", "O8 | -1.58 0.01 -2.12 | 0.00 0.00 0.00 | 0.00 0.00 | -1.45 -1.45", "O9 | 0.64 -0.01 4.88 | 0.01 0.00 0.00 | 0.88 0.88 | -0.73 -0.73", "O10 | 1.44 0.00 1.64 | 0.00 0.00 0.01 | 0.00 0.00 | -1.36 -1.36", "O11 | -2.59 -0.01 1.18 | 0.01 0.00 -0.01 | 0.00 0.00 | -1.36 -1.36", "O12 | 2.95 0.00 -4.01 | 0.00 0.00 -0.02 | 0.81 0.00 | -0.78 -1.31", "Ga2 | 4.76 0.00 -3.15 | -0.14 0.00 -0.03 | 0.01 0.00 | 2.05 2.04", "Ga3 | 3.01 -1.57 -5.34 | 0.02 0.11 0.06 | 0.01 0.00 | 2.04 2.04", "Ga4 | 3.00 1.59 -5.34 | 0.02 -0.12 0.07 | 0.01 0.00 | 2.04 2.04", "O13 | 4.88 1.51 -4.60 | 0.06 0.08 0.00 | 0.04 0.00 | -1.33 -1.36", "O14 | 3.31 0.01 -6.45 | 0.05 0.00 -0.09 | 0.04 0.00 | -1.32 -1.35", "Ga5 | 4.72 3.04 -3.20 | 0.01 -0.01 -0.02 | 0.00 0.00 | 2.05 2.05", "O15 | 6.67 -0.01 -2.90 | -0.06 0.00 -0.01 | 0.00 0.00 | -1.34 -1.34", "O16 | 3.32 3.10 -6.48 | -0.01 -0.04 0.03 | 0.00 0.00 | -1.34 -1.34"]}, "curves_in_HSE06": {"columns": "x | Q in u½Å | the cell's energy in eV above its own minimum, of Al_Ga–v_Ga(-1) | of Al_Ga–v_Ga(-2). Brackets mark a point that the curve leaves out, as one charge's electrons are changing their state there or before it, and a dash one that wasn't obtained.", "points": ["-1.73 | -4.19 | 2.593 | –", "-1.26 | -3.05 | 1.394 | –", "-0.82 | -1.98 | 0.596 | –", "-0.39 | -0.96 | 0.140 | (1.735)", "0.00 | 0.00 | 0.000 | 1.055", "0.25 | 0.61 | 0.056 | 0.607", "0.50 | 1.21 | 0.223 | 0.276", "0.75 | 1.82 | 0.486 | 0.071", "1.00 | 2.42 | (0.789) | 0.000", "1.35 | 3.28 | (1.132) | 0.150", "1.70 | 4.12 | – | 0.614", "2.05 | 4.95 | – | 1.416", "2.39 | 5.80 | – | 2.619"]}, "host_crystal": {"primitive_cell_Å": ["0.0000 3.0398 0.0000", "-1.3888 0.0000 5.6410", "6.1283 -1.5199 0.0022"], "supercell_matrix": [[-2, -2, -1], [-4, 1, 0], [1, -1, -2]], "nearest_image_Å": 12.6, "means_over_directions_in_r²SCAN": {"optical_permittivity": 3.78, "static_permittivity": 11.0, "mean_longitudinal_optical_phonon_meV": 80}, "masses_of_one_band_and_valley_in_HSE06": {"electron": {"density_of_states": 0.27, "harmonic_mean": 0.27}, "hole": {"density_of_states": 3.7, "harmonic_mean": 3.6}}}, "notes_on_the_results": {"notes_with_values_in_HSE06_unless_they_name_another_method": ["This Al_Ga–v_Ga(-1) lies 0.49 eV above the lowest that was found at that charge, and so is metastable. The level between the two charges' lowest states is at 2.03 eV from the valence band's edge.", "In Al_Ga–v_Ga(-1), Al has left its site.", "In Al_Ga–v_Ga(-2), Al has left its site.", "In HSE06 the carrier changes its orbital on the defect between the minima. The curves keep to one orbital, so barriers beyond that change are less sure."]}, "run_times": ["HSE06 relaxation and search for lower electronic states in our DFT code, 4 runs (169 atoms): 38 to 59 s each on one H100.", "HSE06 in our DFT code: both charges' relaxations, the points of both curves, and the searches for lower electronic states (169 atoms): 283 s on one H100.", "HSE06 relaxation of the perfect supercell, and band edges in the primitive cell, in our DFT code (170 atoms): 19 s on one H200.", "HSE06 electron–phonon couplings with the band edges in our DFT code (169 atoms): 241 s on one H100.", "DD-r²SCAN in our DFT code: both charges' relaxations, the points of both curves, and the searches for lower electronic states (169 atoms): 361 s on one H100.", "DD-r²SCAN relaxation of the perfect supercell, and band edges in the primitive cell, in our DFT code (170 atoms): 17 s on one H200.", "HISS in our DFT code: both charges' relaxations, the points of both curves, and the searches for lower electronic states (169 atoms): 353 s on one H100.", "HISS relaxation of the perfect supercell, and band edges in the primitive cell, in our DFT code (170 atoms): 51 s on one H200.", "r²SCAN in our DFT code: both charges' relaxations, the points of both curves, and the searches for lower electronic states (169 atoms): 1,364 s on 32 vCPUs (AMD EPYC 9755).", "r²SCAN relaxation of the perfect supercell, and band edges in the primitive cell, in our DFT code (170 atoms): 20 s on 32 vCPUs (AMD EPYC)."]}